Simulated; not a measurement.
{"formula": "RbLi3S2", "space_group": "C2/m", "property": "Bader charges", "method": {"name": "r²SCAN, with Bader's analysis of the density", "program": "our DFT code", "known_error": "In our tests on over 100 crystals, our DFT code's and VASP's mean charges of an element differed by 0.01 e in the median, and by about 0.3 e at most, in perchlorates, where our DFT code's match a calculation with all the electrons."}, "notes": ["A Bader charge is not an oxidation state: in a salt it's usually smaller, and in an alloy it also counts how the atoms share the space.", "Our own script averages the atoms' charges, and gives any maximum of the density on a bond between two like atoms of a non-metal or metalloid to those atoms.", "The remaining notes are on the crystal's structure and ground state.", "The gap in r²SCAN is typically 20 to 30% too narrow, by our tests."], "values": {"mean_charges_e": {"Rb": 0.81, "Li": 0.87, "S": -1.71}, "mean_basin_volumes_Å3": {"Rb": 29.5, "Li": 3.7, "S": 41.7}}, "structure": {"cell": {"a": 15.947, "b": 4.149, "c": 8.259, "beta": 114.63}, "sites": [["Rb", "4i", 0.1307, 0, 0.0456], ["Li", "4i", 0.0602, 0, 0.3915], ["Li", "4i", 0.3122, 0, 0.5442], ["Li", "4i", 0.4, 0, 0.3586], ["S", "4i", 0.1956, 0, 0.657], ["S", "4i", 0.4774, 0, 0.7312]], "relaxed_in": "r²SCAN", "starting_structure": "a calculated one, made by putting other elements into a structure from the Materials Project or the Crystallography Open Database and relaxing it with the learned potential PET-OMat"}, "ground_state": {"method": "r²SCAN", "program": "our DFT code", "energy_above_hull_meV_per_atom": 41, "magnetic_order": "none"}, "run_times": {"this_property": ["Our DFT code, r²SCAN single point with Bader charges (12 atoms, 200 k-points): 14 s on 16 vCPUs (Intel Xeon)."]}}